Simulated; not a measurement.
{"formula": "Ag14Sn2Te9", "space_group": "P-1", "property": "orbital make-up of the electronic states", "method": {"name": "r²SCAN+rVV10, with Löwdin's projections of the states", "program": "our DFT code", "known_error": "In our tests on 61 crystals, our DFT code and VASP agreed within 0.05 eV on a centre and 1 point on a share nine times in ten, but another choice of orbitals often changes a share by 10 to 60% of itself, and typically moves a centre by 0.1 eV, or by 0.3 for an early metal's d and 0.7 for a metal's p."}, "notes": ["Our DFT code projects the states on free atoms' orbitals, made orthogonal by Löwdin's method, and our own script averages over energy, so counts and shares are approximate.", "A shell's centre is the mean energy of the middle 80% of its filled states, over all its element's atoms, and its marks are the means around their 10% and 90% points. Its count includes its share of the bonds, so a formally empty shell has one too.", "Energies are from the valence-band top, and states are counted down to −12 eV, or −17 for Sn 5s, Sn 5p, Te 5s and Te 5p. A shell may have gaps between its marks, so its centre is a mean and needn't be a level. Weight in a distant band can pull a mark far out, and the centre too.", "The shares of the highest filled and the lowest empty state are means over any states that are degenerate with them. Those within 0.3 eV can differ, since a flatter band nearby can outweigh that state.", "These states are calculated without spin–orbit coupling, which would split Sn 5p and Te 5p.", "The remaining notes are on the crystal's structure and ground state.", "r²SCAN+rVV10 puts Cu's and Ag's filled d levels too high, so such a compound's gap is typically 0.6 to 1.1 eV too narrow, and can close."], "caution": "Some of these results are doubtful; see the notes after them.", "values": {"filled_shells": {"Ag 4d": {"electrons_per_atom": 9.9, "centre_eV": -4.47, "lower_mark_eV": -5.5, "upper_mark_eV": -3.2}, "Sn 5s": {"electrons_per_atom": 1.9, "centre_eV": -6.32, "lower_mark_eV": -9.3, "upper_mark_eV": -0.9}, "Sn 5p": {"electrons_per_atom": 2.1, "centre_eV": null, "lower_mark_eV": null, "upper_mark_eV": -1.2}, "Te 5s": {"electrons_per_atom": 1.8, "centre_eV": -11.53, "lower_mark_eV": -12.1, "upper_mark_eV": -6.9}, "Te 5p": {"electrons_per_atom": 4.6, "centre_eV": -2.96, "lower_mark_eV": -5.7, "upper_mark_eV": -0.7}}, "shares_within_0.3_eV_of_the_valence_band_top_percent": {"Te 5p": 69, "Ag 4d": 16, "Sn 5s": 7, "Sn 5p": 3, "Te 5s": 1, "the rest": 6}, "shares_within_0.3_eV_of_the_conduction_band_bottom_percent": {"Te 5p": 21, "Sn 5p": 15, "Te 5s": 10, "Ag 4d": 5, "Sn 5s": 1, "the rest": 47}, "shares_of_the_highest_filled_state_percent": {"Te 5p": 68, "Ag 4d": 14, "Sn 5s": 10, "Sn 5p": 3, "the rest": 5}, "shares_of_the_lowest_empty_state_percent": {"Te 5p": 19, "Te 5s": 18, "Ag 4d": 4, "Sn 5s": 3, "Sn 5p": 1, "the rest": 55}}, "structure": {"cell": {"a": 7.571, "b": 8.73, "c": 10.866, "alpha": 86.82, "beta": 83.51, "gamma": 64.55}, "sites": [["Ag", "2i", 0.0248, 0.6474, 0.0365], ["Ag", "2i", 0.0455, 0.9359, 0.7417], ["Ag", "2i", 0.0738, 0.5914, 0.5729], ["Ag", "2i", 0.1682, 0.8521, 0.4435], ["Ag", "2i", 0.3158, 0.0551, 0.0752], ["Ag", "2i", 0.3328, 0.7047, 0.8932], ["Ag", "2i", 0.3293, 0.0211, 0.5981], ["Sn", "2i", 0.4182, 0.3038, 0.6918], ["Te", "1a", 0, 0, 0], ["Te", "2i", 0.0018, 0.3225, 0.6927], ["Te", "2i", 0.2781, 0.1112, 0.3327], ["Te", "2i", 0.363, 0.3387, 0.9657], ["Te", "2i", 0.3949, 0.661, 0.638]], "relaxed_in": "r²SCAN+rVV10", "starting_structure": "a calculated one from the Alexandria database"}, "ground_state": {"method": "r²SCAN+rVV10", "program": "our DFT code", "energy_above_hull_meV_per_atom": 79, "magnetic_order": "none"}, "notes_on_the_results": {"notes": ["Part of Sn 5p lies far down, among the s bands, which pull its lower mark down to −9.5 eV, and can pull its centre too, which comes out at −3.76 eV, so neither is given as a value.", "The rest of the states lies in shells that aren't named, such as most elements' outer s, or in no orbital, as between the atoms. At the conduction-band bottom it is so large that the named shells are a poor description. Most metals' empty p shells aren't projected on, so their neighbours' counts and shares take in part of that weight.", "The remaining notes are on the crystal's structure and ground state.", "Started from a learned potential's guess instead, DFT relaxes the crystal into another form, with space group P-1 and 25.48 Å³ per atom, which is 7 meV per atom lower, and which the energy above the hull doesn't count."]}, "run_times": {"this_property": ["Our DFT code, r²SCAN+rVV10 single point with density of states (25 atoms, 60 k-points, 336-point k-mesh for the density of states): 6.9 min on 16 vCPUs (Intel Xeon)."]}}